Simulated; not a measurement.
{"film": "amorphous In₂O₃", "defect": "one added H", "method": "Plane-wave PAW DFT in VASP 6.6.1, with the potentials In_d, Ga_d_GW, Zn, O and H, at 450 eV, in a periodic amorphous cell of about 72 metal atoms, made self-consistent at the one k-point (¼, ¼, ¼). Each run begins with a rough one in PBEsol, which in a charged cell gives a BRMIX warning, as it starts from neutral atoms. Every run is a single point at a structure that r²SCAN relaxed in our DFT code, in a cell that a learned potential had quenched. A defect's structure is a minimum from a search about one site. It needn't be the lowest there, nor its charge the stable one. The cell has one defect for about 100 O, and a uniform background cancels any charge. Its O are matched to the perfect film's by the least movement, which also names any vacant site, and a distance from the defect is from the nearest of that site and its H. r²SCAN and LAK are meta-GGAs, and HSE06 is a screened hybrid. A quadrupole coupling, as NMR sees it, is C_Q = eQV_zz/h, where V_zz is the largest principal value in size of the electric field gradient at the nucleus, with the atoms at rest and no spin. η is that tensor's asymmetry, from 0 to 1, and near 1 the sign of C_Q means little. Q is 2.85783 for ²H, −25.58 for ¹⁷O, 772 for ¹¹⁵In, 107 for ⁷¹Ga and 122 for ⁶⁷Zn, in mb (Pyykkö, Mol. Phys. 116, 1328, 2018), the last good to 8%. The cores are frozen, so their polarisation is left out. The atoms described are any H, any hydroxyl's O, the nearest metal to any H on metal and, where electrons are trapped, the nearby metal or pair of metals whose spheres gain most s electrons in r²SCAN. Beside an H, those must also match the metals that hold the electrons in our DFT code. If that leaves no O or no metal, the most changed one is added, which is that within 4 Å whose 1s level the defect moves most, up or down. In, Ga and Zn count as bonded to O within 2.65, 2.35 and 2.5 Å, and to H within 2.45, 2.2 and 2.25, and H to O within 1.3.", "film's_making": "The film is modelled by 7 cubic, periodic and stoichiometric cells of 180 atoms, with no surface and no hydrogen of their own. A learned potential cooled each from a melt, at 30 K/ps from 1,900 to 700 K, at no pressure. Most compositions were cooled more slowly, but those like this one then tend to crystallise. 5 more of this film's cells were dropped for beginning to crystallise. r²SCAN relaxed the cells to zero pressure, though a cube keeps a shear stress of about 1 GPa, and aged them: it put a vacancy (neutral, and +2) or a proton at each O, or a hydride beside each metal atom, relaxed, undid that and relaxed again, and kept any form that was over 0.04 eV lower with no O–O or metal–metal bond. A wider search can still find lower ones. A sputtered or ALD film isn't made so, and its structure may differ.", "known_errors": "Against PySCF's r²SCAN with all electrons in 11 small molecules, the gradients at In, Ga and Zn were on average 10 to 12% too small with the usual potentials, and 2 to 4% with semicore ones, which free the next s and p shells. With either they were about 4% too small at O, and 3% too large at H. In four cells of amorphous InGaZnO₄, semicore potentials raised In's by 10%, Ga's by 9% and Zn's by 4%. No value here is corrected for that. In five defects' cells with the usual potentials, a cutoff of 600 eV or four k-points moved an element's in r²SCAN by under 1% on average. No larger cell was tried, and no second code has repeated a film.", "lab_check": "Against seven measured couplings of Zn, Ga and O in crystalline oxides and hydroxides, r²SCAN's median miss was 20%, which misses our bar of 15%, LAK's 20% and HSE06's 18%. r²SCAN's were 20 to 26% too small at three Ga, 43% at the one Zn, and up to 17% too large at three O. With semicore potentials, which we tried afterwards, its median miss was 18%. We found none at In or H, or in a film.", "series": "Quadrupole couplings: added H atoms in amorphous In₂O₃", "cell": {"name": "cell 2, site 161", "atoms_with_no_defect": "In72 O108", "side_Å": 13.55, "film's_density_g/cm³": 6.77}, "charge": "−1", "hydrogen_is": "H on metal", "atoms_within_4_Å_of_the_defect_or_described_below,_by_their_numbers_in_this_cell,_xyz_in_Å": "H 180: 0.00 0.00 0.00; In 67: -0.99 -1.05 1.22; In 43: -0.91 1.80 -0.27; O 83: 0.11 1.60 -2.05; O 161: -2.02 1.01 1.30; O 72: 1.07 -1.69 -1.74; O 159: 2.35 -0.82 1.12; O 73: -2.14 -1.69 -0.43; In 14: -0.96 -1.83 -2.07; O 172: 0.54 2.51 1.59; O 163: -0.15 -0.26 3.04; O 157: 0.40 -2.65 1.51; In 11: 2.15 1.17 -1.90; In 19: 1.80 -2.58 -0.03; O 124: -2.64 1.73 -1.68; In 10: -1.00 1.84 3.02; O 126: 3.40 1.53 0.13; In 53: 1.77 -1.26 3.07; In 21: 2.58 2.08 2.07; O 151: -1.38 -0.59 -3.64; O 81: -2.54 -1.47 2.68", "about_this_form": ["This form came from a search for H on metal, which usually isn't the lowest at this charge: in r²SCAN a hydroxyl beside a metal–metal bond is often lower."], "nuclei": [{"nucleus": "²H of atom 180", "is": "an H on metal", "neighbours_(and_how_many_O_each_metal_has)": "In at 1.89 Å (5 O), In at 2.04 Å (5 O); nearest O at 2.60 and 2.61 Å", "C_Q_MHz": {"r²SCAN": 0.035, "LAK": 0.037, "HSE06": 0.037}, "η": {"r²SCAN": 0.69, "LAK": 0.69, "HSE06": 0.67}}, {"nucleus": "¹⁷O of atom 161", "is": "the most changed O within 4 Å", "neighbours_(and_how_many_O_each_metal_has)": "In at 2.09 Å (5 O), In at 2.12 Å (6 O), In at 2.17 Å (6 O), In at 2.30 Å (5 O)", "from_the_defect_Å": 2.61, "in_the_perfect_film": "In at 2.06 Å (4 O), In at 2.16 Å (6 O), In at 2.19 Å (6 O), In at 2.22 Å (5 O)", "moved_from_there_Å": 0.22, "in_the_perfect_film_in_r²SCAN": {"C_Q_MHz": -2.57, "η": 0.25}, "C_Q_MHz": {"r²SCAN": -3.49, "LAK": -3.23, "HSE06": -3.66}, "η": {"r²SCAN": 0.73, "LAK": 0.71, "HSE06": 0.74}}, {"nucleus": "¹¹⁵In of atom 67", "is": "the nearest metal to an H on metal", "neighbours": "O at 2.11, 2.13, 2.16, 2.17 and 2.30 Å; H at 1.89 Å; nearest metal In at 3.16 Å", "from_the_defect_Å": 1.89, "in_the_perfect_film": "O at 2.05, 2.09, 2.11, 2.14 and 2.22 Å; nearest metal In at 3.14 Å", "moved_from_there_Å": 0.14, "in_the_perfect_film_in_r²SCAN": {"C_Q_MHz": 343, "η": 0.51}, "C_Q_MHz": {"r²SCAN": -107, "LAK": -107, "HSE06": -113}, "η": {"r²SCAN": 0.66, "LAK": 0.7, "HSE06": 0.66}}], "other_atoms_within_4_Å": {"columns": "the atom (and its neighbours), its distance from the defect in Å, C_Q in MHz in the perfect film in r²SCAN, the same here in r²SCAN, LAK and HSE06, and η here in r²SCAN", "rows": ["In 43 (5 O and 1 H, was 4 O) 2.04 192 -273 -271 -290 0.67", "O 83 (In3) 2.60 4.96 5.85 5.51 6.14 0.51", "O 72 (In3) 2.65 5.52 4.63 4.34 4.87 0.18", "O 159 (In3) 2.73 3.05 3.35 3.07 3.60 0.83", "O 73 (In3) 2.76 5.60 5.23 4.79 5.50 0.43", "In 14 (4 O, was 5 O) 2.92 119 -112 -111 -121 0.99", "O 172 (In4, was In3) 3.02 -3.01 -2.68 -2.49 -2.87 0.31", "O 163 (In4) 3.05 1.87 2.53 2.44 2.63 0.43", "O 157 (In4) 3.07 -2.62 -2.12 -2.03 -2.22 0.63", "In 11 (5 O) 3.10 158 314 309 332 0.58", "In 19 (5 O) 3.14 160 140 139 147 0.46", "O 124 (In4) 3.58 2.70 2.75 2.56 2.90 0.47", "In 10 (6 O) 3.68 161 206 204 215 0.73", "O 126 (In4) 3.73 -1.87 -1.79 -1.72 -1.87 0.40", "In 53 (6 O) 3.76 188 185 183 193 0.38", "In 21 (5 O) 3.90 142 -123 -120 -129 0.98", "O 151 (In3) 3.94 4.96 5.24 4.83 5.55 0.69", "O 81 (In4) 3.97 -1.50 -1.64 -1.49 -1.77 0.49"]}, "run_times": ["r²SCAN ground state, with core levels and field gradients, in VASP, 2 runs (180 to 181 atoms): 522 to 587 s each on 16 vCPUs (AMD EPYC, Intel Xeon).", "LAK ground state, with core levels and field gradients, in VASP (181 atoms): 660 s on 16 vCPUs (Intel Xeon).", "HSE06 ground state, with core levels and field gradients, in VASP (181 atoms): 3,583 s on 16 vCPUs (AMD EPYC)."]}